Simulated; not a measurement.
{"series": "Responses to fields and strains: AlN with 8 Mg on cation sites and 8 X on cation sites, in a cell of 48 formula units, as a film at -1% strain", "what_changes": "the element X", "about": "These values are gathered from the members' own records, and the series may have further members that aren't given here. A pair of members is compared in the methods that have both. The methods disagree on it if two put it in opposite orders, each by more than any stated margin, and it's otherwise too close to tell if one is within that margin. Signs are counted likewise. A percentage is null where the mean size is within the margin. Agreement between methods doesn't show that they're right.", "quantities": [{"quantity": "the wurtzite phase's static permittivity along c", "methods_and_checks": ["DFT, for one domain at 0 K, from structures that the learned potential PET-MAD proposed. Each functional has its own relaxations. Against measurements, the static permittivity of stress-free cells in r²SCAN+rVV10 had errors of −35 to +15% (9 values) in AlN and its alloys."], "members": [{"member": "Ti", "r²SCAN+rVV10": 11.24, "r²SCAN": 11.27, "PBEsol": 12.12, "LDA": 11.87}, {"member": "Zr", "r²SCAN+rVV10": 12.27, "r²SCAN": 12.27, "PBEsol": 13.14, "LDA": 12.94}, {"member": "Hf", "r²SCAN+rVV10": 11.41, "r²SCAN": 11.38, "PBEsol": 12.18, "LDA": 12.01}, {"member": "Si", "r²SCAN+rVV10": 9.21, "r²SCAN": 9.25, "PBEsol": 9.87, "LDA": 9.6}], "agreement": {"margin": 0.05, "all methods": {"on_each_member's_sign": {"agree": 4, "disagree": 0}, "on_each_pair's_order": {"agree": 6, "disagree": 0}}, "r²SCAN against r²SCAN+rVV10": {"on_each_member's_sign": {"agree": 4, "disagree": 0}, "on_each_pair's_order": {"agree": 6, "disagree": 0}, "mean_difference": 0.01, "mean_absolute_difference_as_percent_of_the_mean_size": 0.2, "mean_absolute_difference_in_changes_between_members_as_percent_of_their_mean_size": 2.6}, "PBEsol against r²SCAN+rVV10": {"on_each_member's_sign": {"agree": 4, "disagree": 0}, "on_each_pair's_order": {"agree": 6, "disagree": 0}, "mean_difference": 0.795, "mean_absolute_difference_as_percent_of_the_mean_size": 7.2, "mean_absolute_difference_in_changes_between_members_as_percent_of_their_mean_size": 8.1}, "LDA against r²SCAN+rVV10": {"on_each_member's_sign": {"agree": 4, "disagree": 0}, "on_each_pair's_order": {"agree": 6, "disagree": 0}, "mean_difference": 0.572, "mean_absolute_difference_as_percent_of_the_mean_size": 5.2, "mean_absolute_difference_in_changes_between_members_as_percent_of_their_mean_size": 9.3}}}, {"quantity": "the wurtzite phase's e33, in C/m²", "methods_and_checks": ["DFT, for one domain at 0 K, from structures that the learned potential PET-MAD proposed. Each functional has its own relaxations. Against measurements, the constants e of stress-free cells in r²SCAN+rVV10 had errors of −13 to +24% (14 values) in AlN and its alloys."], "members": [{"member": "Ti", "r²SCAN+rVV10": 1.6, "r²SCAN": 1.53, "PBEsol": 1.67, "LDA": 1.78}, {"member": "Zr", "r²SCAN+rVV10": 2.07, "r²SCAN": 2.0, "PBEsol": 2.17, "LDA": 2.28}, {"member": "Hf", "r²SCAN+rVV10": 2.06, "r²SCAN": 1.97, "PBEsol": 2.11, "LDA": 2.24}, {"member": "Si", "r²SCAN+rVV10": 1.26, "r²SCAN": 1.21, "PBEsol": 1.32, "LDA": 1.39}], "agreement": {"margin": 0.015, "all methods": {"on_each_member's_sign": {"agree": 4, "disagree": 0}, "on_each_pair's_order": {"agree": 5, "disagree": 0, "too_close_to_tell": 1}}, "r²SCAN against r²SCAN+rVV10": {"on_each_member's_sign": {"agree": 4, "disagree": 0}, "on_each_pair's_order": {"agree": 5, "disagree": 0, "too_close_to_tell": 1}, "mean_difference": -0.07, "mean_absolute_difference_as_percent_of_the_mean_size": 4.0, "mean_absolute_difference_in_changes_between_members_as_percent_of_their_mean_size": 4.2}, "PBEsol against r²SCAN+rVV10": {"on_each_member's_sign": {"agree": 4, "disagree": 0}, "on_each_pair's_order": {"agree": 5, "disagree": 0, "too_close_to_tell": 1}, "mean_difference": 0.07, "mean_absolute_difference_as_percent_of_the_mean_size": 4.0, "mean_absolute_difference_in_changes_between_members_as_percent_of_their_mean_size": 5.5}, "LDA against r²SCAN+rVV10": {"on_each_member's_sign": {"agree": 4, "disagree": 0}, "on_each_pair's_order": {"agree": 5, "disagree": 0, "too_close_to_tell": 1}, "mean_difference": 0.175, "mean_absolute_difference_as_percent_of_the_mean_size": 10.0, "mean_absolute_difference_in_changes_between_members_as_percent_of_their_mean_size": 8.3}}}, {"quantity": "the wurtzite phase's d33 with its plane clamped, in pm/V", "methods_and_checks": ["DFT, for one domain at 0 K, from structures that the learned potential PET-MAD proposed. Each functional has its own relaxations. Against measurements, the constants d of stress-free cells in r²SCAN+rVV10 had errors of −22 to +28% (9 values) in AlN and its alloys."], "members": [{"member": "Ti", "r²SCAN+rVV10": 5.54, "r²SCAN": 5.29, "PBEsol": 6.31, "LDA": 6.51}, {"member": "Zr", "r²SCAN+rVV10": 8.02, "r²SCAN": 7.72, "PBEsol": 9.27, "LDA": 9.38}, {"member": "Hf", "r²SCAN+rVV10": 7.96, "r²SCAN": 7.59, "PBEsol": 8.96, "LDA": 9.17}, {"member": "Si", "r²SCAN+rVV10": 3.37, "r²SCAN": 3.25, "PBEsol": 3.82, "LDA": 3.83}], "agreement": {"margin": 0.05, "all methods": {"on_each_member's_sign": {"agree": 4, "disagree": 0}, "on_each_pair's_order": {"agree": 6, "disagree": 0}}, "r²SCAN against r²SCAN+rVV10": {"on_each_member's_sign": {"agree": 4, "disagree": 0}, "on_each_pair's_order": {"agree": 6, "disagree": 0}, "mean_difference": -0.26, "mean_absolute_difference_as_percent_of_the_mean_size": 4.2, "mean_absolute_difference_in_changes_between_members_as_percent_of_their_mean_size": 4.9}, "PBEsol against r²SCAN+rVV10": {"on_each_member's_sign": {"agree": 4, "disagree": 0}, "on_each_pair's_order": {"agree": 6, "disagree": 0}, "mean_difference": 0.868, "mean_absolute_difference_as_percent_of_the_mean_size": 13.9, "mean_absolute_difference_in_changes_between_members_as_percent_of_their_mean_size": 16.1}, "LDA against r²SCAN+rVV10": {"on_each_member's_sign": {"agree": 4, "disagree": 0}, "on_each_pair's_order": {"agree": 6, "disagree": 0}, "mean_difference": 1.0, "mean_absolute_difference_as_percent_of_the_mean_size": 16.1, "mean_absolute_difference_in_changes_between_members_as_percent_of_their_mean_size": 18.0}}}, {"quantity": "the wurtzite phase's thickness coupling kt², in %", "methods_and_checks": ["DFT, for one domain at 0 K, from structures that the learned potential PET-MAD proposed. Each functional has its own relaxations. Against measurements, the coupling of stress-free cells in r²SCAN+rVV10 had errors of −4 to +94% (7 values) in AlN and its alloys."], "members": [{"member": "Ti", "r²SCAN+rVV10": 8.2, "r²SCAN": 7.5, "PBEsol": 9.0, "LDA": 9.9}, {"member": "Zr", "r²SCAN+rVV10": 13.2, "r²SCAN": 12.4, "PBEsol": 14.7, "LDA": 15.7}, {"member": "Hf", "r²SCAN+rVV10": 13.9, "r²SCAN": 12.9, "PBEsol": 14.9, "LDA": 16.2}, {"member": "Si", "r²SCAN+rVV10": 5.0, "r²SCAN": 4.6, "PBEsol": 5.5, "LDA": 5.9}], "agreement": {"margin": 0.15, "all methods": {"on_each_member's_sign": {"agree": 4, "disagree": 0}, "on_each_pair's_order": {"agree": 6, "disagree": 0}}, "r²SCAN against r²SCAN+rVV10": {"on_each_member's_sign": {"agree": 4, "disagree": 0}, "on_each_pair's_order": {"agree": 6, "disagree": 0}, "mean_difference": -0.725, "mean_absolute_difference_as_percent_of_the_mean_size": 7.2, "mean_absolute_difference_in_changes_between_members_as_percent_of_their_mean_size": 6.0}, "PBEsol against r²SCAN+rVV10": {"on_each_member's_sign": {"agree": 4, "disagree": 0}, "on_each_pair's_order": {"agree": 6, "disagree": 0}, "mean_difference": 0.95, "mean_absolute_difference_as_percent_of_the_mean_size": 9.4, "mean_absolute_difference_in_changes_between_members_as_percent_of_their_mean_size": 10.1}, "LDA against r²SCAN+rVV10": {"on_each_member's_sign": {"agree": 4, "disagree": 0}, "on_each_pair's_order": {"agree": 6, "disagree": 0}, "mean_difference": 1.85, "mean_absolute_difference_as_percent_of_the_mean_size": 18.4, "mean_absolute_difference_in_changes_between_members_as_percent_of_their_mean_size": 17.0}}}, {"quantity": "the wurtzite phase's C33, in GPa", "methods_and_checks": ["DFT, for one domain at 0 K, from structures that the learned potential PET-MAD proposed. Each functional has its own relaxations. Against measurements, the stiffness of stress-free cells in r²SCAN+rVV10 had errors of −16 to +14% (19 values) in AlN and its alloys."], "members": [{"member": "Ti", "r²SCAN+rVV10": 289.0, "r²SCAN": 290.0, "PBEsol": 265.0, "LDA": 274.0}, {"member": "Zr", "r²SCAN+rVV10": 258.0, "r²SCAN": 259.0, "PBEsol": 234.0, "LDA": 243.0}, {"member": "Hf", "r²SCAN+rVV10": 258.0, "r²SCAN": 260.0, "PBEsol": 236.0, "LDA": 244.0}, {"member": "Si", "r²SCAN+rVV10": 375.0, "r²SCAN": 373.0, "PBEsol": 347.0, "LDA": 364.0}], "agreement": {"margin": 1.5, "all methods": {"on_each_member's_sign": {"agree": 4, "disagree": 0}, "on_each_pair's_order": {"agree": 5, "disagree": 0, "too_close_to_tell": 1}}, "r²SCAN against r²SCAN+rVV10": {"on_each_member's_sign": {"agree": 4, "disagree": 0}, "on_each_pair's_order": {"agree": 5, "disagree": 0, "too_close_to_tell": 1}, "mean_difference": 0.5, "mean_absolute_difference_as_percent_of_the_mean_size": 0.5, "mean_absolute_difference_in_changes_between_members_as_percent_of_their_mean_size": 3.1}, "PBEsol against r²SCAN+rVV10": {"on_each_member's_sign": {"agree": 4, "disagree": 0}, "on_each_pair's_order": {"agree": 5, "disagree": 0, "too_close_to_tell": 1}, "mean_difference": -24.5, "mean_absolute_difference_as_percent_of_the_mean_size": 8.3, "mean_absolute_difference_in_changes_between_members_as_percent_of_their_mean_size": 4.7}, "LDA against r²SCAN+rVV10": {"on_each_member's_sign": {"agree": 4, "disagree": 0}, "on_each_pair's_order": {"agree": 5, "disagree": 0, "too_close_to_tell": 1}, "mean_difference": -13.8, "mean_absolute_difference_as_percent_of_the_mean_size": 4.7, "mean_absolute_difference_in_changes_between_members_as_percent_of_their_mean_size": 3.4}}}]}